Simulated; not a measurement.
{"formula": "Ag8SnSe6", "space_group": "Pmn2_1", "property": "relaxed structure and ground state", "method": {"name": "r²SCAN", "program": "dft", "spin_orbit_shift_from": {"band gap": "r²SCAN+SOC", "formation energy": "r²SCAN+SOC"}, "in_general": "The crystal is relaxed with density functional theory in a plane-wave PAW code, using r²SCAN, a meta-GGA functional, with spin. DFT starts from a learned potential's guess (PET-MAD or PET-OMat) where that lies near the starting structure, and from the starting structure too where the guess goes far. A few collinear magnetic orders are tried wherever a moment survives, and the relaxation keeps the starting symmetry unless such an order lowers it. All this is at 0 K, for perfectly ordered crystals, without zero-point energy, spin–orbit coupling, a Hubbard U or long-range dispersion forces."}, "structure": {"cell": {"a": 8.057, "b": 7.843, "c": 11.028}, "sites": [["Ag", "2a", 0, 0.1224, 0], ["Ag", "2a", 0, 0.2096, 0.4288], ["Ag", "4b", 0.2181, 0.6663, 0.0978], ["Ag", "4b", 0.212, 0.612, 0.8244], ["Ag", "4b", 0.1921, 0.0338, 0.2226], ["Sn", "2a", 0, 0.7486, 0.475], ["Se", "2a", 0, 0.3128, 0.2031], ["Se", "2a", 0, 0.5007, 0.6225], ["Se", "2a", 0, 0.7915, 0.9561], ["Se", "2a", 0, 1.0051, 0.613], ["Se", "4b", 0.2405, 0.2538, 0.8479]], "relaxed_in": "r²SCAN", "starting_structure": "a measured one from the Crystallography Open Database", "before_relaxation": {"space_group": "Pmn2_1", "cell": {"a": 7.917, "b": 7.822, "c": 11.045}, "sites": [["Ag", "2a", 0, 0.1106, 0], ["Ag", "2a", 0, 0.2229, 0.4368], ["Ag", "4b", 0.1839, 0.6562, 0.1106], ["Ag", "4b", 0.2044, 0.6023, 0.8099], ["Ag", "4b", 0.2058, 0.0287, 0.2284], ["Sn", "2a", 0, 0.7501, 0.4726], ["Se", "2a", 0, 0.303, 0.1999], ["Se", "2a", 0, 0.497, 0.6628], ["Se", "2a", 0, 0.784, 0.9569], ["Se", "2a", 0, 0.992, 0.6109], ["Se", "4b", 0.2387, 0.2485, 0.8506]]}}, "values": {"volume_Å3_per_atom": 23.23, "density_g_per_cm3": 6.94, "formation_energy_eV_per_atom": -0.212, "cohesive_energy_eV_per_atom": 2.97, "band_gap_eV": 0.37, "least_direct_gap_eV": 0.37, "formation_energy_with_spin_orbit_eV_per_atom": -0.208, "band_gap_with_spin_orbit_eV": 0.35, "magnetic_order": "none"}, "measured": ["The calculation began from the structure of COD 1509989 (Gulay et al., Journal of Alloys and Compounds, 2002, doi:10.1016/S0925-8388(01)01970-3)."], "notes_on_the_results": {"notes": ["Relaxed Ag₈SnSe₆: space group Pmn2_1, 30 atoms in the primitive cell, 23.23 Å³ per atom, 6.94 g/cm³", "Neighbours: Ag1 has 4 Se (1 at 2.64, 1 at 2.69 and 2 at 2.76 Å) and 2 Ag at 2.98 Å [AgSe₄, with angles of 89, 105, 107 and 134°]. Ag2 has 3 Se (1 at 2.59, 1 at 2.62 and 1 at 3.13 Å, the nearest two 160° apart) and 6 Ag (2 at 2.94, 2 at 3.08 and 2 at 3.10 Å). Ag3 has 5 Se (3 at 2.55 to 2.85 and 2 at 3.44 to 3.48 Å) and 4 Ag at 3.05 to 3.36 Å. Ag4 has 4 Se at 2.65 to 2.94 Å and 5 Ag at 2.94 to 3.42 Å. Ag5 has 3 Se (1 at 2.69, 1 at 2.70 and 1 at 2.78 Å) and 5 Ag at 2.98 to 3.20 Å. Sn has 4 Se (3 at 2.52 and 1 at 2.53 Å) [SnSe₄ tetrahedron, angles 103 to 112°]. Se1 has 8 Ag (6 at 2.62 to 2.74 and 2 at 3.48 Å). Se2 has 1 Sn at 2.53 Å and 5 Ag (2 at 2.64, 2 at 2.94 and 1 at 3.13 Å). Se3 has 5 Ag (2 at 2.55, 1 at 2.64 and 2 at 2.65 Å). Se4 has 1 Sn at 2.52 Å and 5 Ag (1 at 2.59, 2 at 2.78 and 2 at 3.44 Å). Se5 has 1 Sn at 2.52 Å and 4 Ag at 2.70 to 2.85 Å. The shortest Ag–Sn distance is 3.65 Å.", "DFT ends in this structure both from the starting structure and from a learned potential's guess.", "Formation energy: −0.212 eV per atom, from fcc Ag (space group Fm-3m), grey Sn (space group Fd-3m) and trigonal Se (space group P3_121).", "Magnetism: no moments survive from a start with parallel spins.", "Band gap (r²SCAN): 0.37 eV, direct, at Γ.", "Band gap in r²SCAN, with spin–orbit coupling: 0.35 eV, against 0.37 eV without it. With it the gap is direct, or nearly so.", "In r²SCAN the coupling raises the formation energy by 0.004 eV per atom, to −0.208."]}, "run_times": {"this_calculation": ["The learned potential PET-MAD, first guess at the structure, which DFT may not use (30 atoms): 13 s on 4 vCPUs (AMD EPYC).", "r²SCAN single point, 6 runs (30 atoms): from 26 s (64 k-points) to 93 s (24 k-points, spin-polarised, light settings) on 16 vCPUs, summing to 5.1 min.", "r²SCAN single point, 2 runs (30 atoms, 24 k-points): 57 s (light settings) and 59 s on 4 vCPUs (AMD EPYC).", "r²SCAN relaxation, 2 runs (30 atoms, 7 steps): 36 s (24 k-points) and 47 s (36 k-points) on 16 vCPUs (AMD EPYC).", "r²SCAN single point with band energies, 2 runs (30 atoms, 36 k-points): 22 s (bands at 14 k-points) and 5.2 min (bands at 72 k-points) on 16 vCPUs.", "r²SCAN+SOC single point with band energies (30 atoms, 24 k-points, bands at 13 k-points): 95 s on 16 vCPUs (AMD EPYC).", "Together these used 3.8 vCPU-hours."]}}